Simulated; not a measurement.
{"formula": "Mg2TiZn6", "space_group": "P6/mmm", "property": "plasma frequency and Fermi velocity", "method": {"name": "r²SCAN", "program": "The DFT code and BoltzTraP2 26.3.1", "known_error": "In our tests on 28 metals, its plasma frequencies missed the measured ones by 13% in the median and were mostly too high, most of all in the magnets Fe and FeSn, at 1.7 and 2.6 times the measured."}, "notes": ["BoltzTraP2 interpolated the bands from 304 irreducible k-points. The sums over the Fermi surface are at 300 K, without spin–orbit coupling. The plasma frequency is Drude's, unscreened. All electrons are taken to have one mean free path λ, which isn't calculated. Correlations that make electrons heavier are left out.", "These are the figures of the magnetic order that is given, and can change much with that order.", "The remaining notes are on the crystal's structure and ground state.", "r²SCAN can give a metal moments that are too large, or that the real one lacks, and can choose the wrong order."], "structure": {"cell": {"a": 7.51, "c": 2.917}, "sites": [["Mg", "2c", "1/3", "2/3", 0], ["Ti", "1a", 0, 0, 0], ["Zn", "6k", 0.3304, 0, 0.5]], "relaxed_in": "r²SCAN", "starting_structure": "a calculated one from the Alexandria database"}, "values": {"plasma_frequency_eV": 4.79, "rms_fermi_velocity_1e5_m_per_s": 6.66, "resistivity_times_mean_free_path_1e-16_ohm_m2": 15.3, "lowest_plasma_frequency_eV": 4.78, "highest_plasma_frequency_eV": 4.81, "resistivity_times_mean_free_path_along_best_axis_1e-16_ohm_m2": 13.8, "resistivity_times_mean_free_path_along_worst_axis_1e-16_ohm_m2": 16.2, "spin_polarisation_of_current_percent": -4}, "ground_state": {"method": "r²SCAN", "program": "dft", "energy_above_hull_meV_per_atom": 57, "magnetic_order": "ferromagnetic"}, "notes_on_the_results": {"notes": ["The plasma frequency is 4.78 eV in the ab plane and 4.81 along c, with a root mean square of 4.79.", "The resistivity times λ is 16.2 × 10⁻¹⁶ Ω m² in the ab plane and 13.8 along c, with a harmonic mean of 15.3.", "The mean plasma frequency is 3.32 eV for the majority spin and 3.45 eV for the minority spin, which add in squares. In these sums the two spins have 0.13 and 0.19 states per eV and atom, with root-mean-square velocities of 7.27 and 6.22 × 10⁵ m/s. With one relaxation time, the current's spin polarisation is 4%, in favour of the minority spin."]}, "run_times": {"this_property": ["r²SCAN single point with band energies, 5 runs (9 atoms, 816 k-points, spin-polarised): from 13 s (bands at 63 k-points) to 25 s (bands at 320 k-points) on 16 vCPUs (AMD EPYC), summing to 94 s.", "BoltzTraP2, band interpolation and Boltzmann transport, 3 runs (9 atoms, 11 bands): from 15 s (63 irreducible k-points) to 22 s (144 irreducible k-points) on 4 vCPUs (AMD EPYC), summing to 57 s.", "Together these used 29 vCPU-minutes."]}}